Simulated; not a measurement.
{"material": "amorphous SiO₂/largely crystalline HfO₂ with an oxide layer of 50% Ag and 50% Ge", "family": "dipole layers between amorphous silica and largely crystalline hafnia", "design": {"dopant": "Ag", "codopant": "Ge", "share": 50}, "added_cations_1e14_per_cm2": {"Ag": 3.63, "Ge": 3.63}, "method": "Learned potentials made this structure. NEP89 quenched the two films, and PET-MAD relaxed them, and then, with every mass set to 25 u, melted the middle of the stack at 5000 K, held it at 3200 K for 4.5 ps, cooled it to 1400 K in 9 ps and then to 100 K, and relaxed it. r²SCAN at 500 eV (PAW, Γ point, dipole correction) then relaxed it for up to 12 steps, towards 0.12 eV/Å. Atoms tagged 0 stayed where the potentials put them, and those tagged 2 moved as one body. The undoped stacks' and crystalline oxides' values were calculated beforehand in the DFT code, with the same PAW files. A threshold shift is the vacuum step of a blank, which is the same stack with a layer of HfO₂, less this stack's.", "check_against_measurements": "This method missed its check: for six elements, differences between mean shifts were 0.32 V off, where 0.25 was allowed and predicting no change gives 0.44. That supports a large change's direction, and not its size. The other quantities are unchecked. No measured shift was compared for Ag. No measured shift was compared for Ge.", "limits": "There is no silicon channel, gate metal or fixed charge, and the layer was put at the interface by hand. The potentials have no explicit long-range electrostatics. PET-MAD's energies favour large dipoles more than r²SCAN's do, so it probably exaggerates differences between layers. The slab's free faces can set its gap. The melt's height is fixed by an assumed volume for each oxide, which the added thickness mostly repeats.", "note": "This is one small glass. Its step scatters from glass to glass by 0.6 to 1.2 V, depending on the layer, so only the mean of many is a prediction. A state's shares are as the DFT code divides it among the atoms, and another division would give other shares.", "zero_of_the_shifts": "The blank only adds HfO₂ to HfO₂, which should shift nothing, yet its vacuum step lies 0.26 ± 0.05 V from that of the stack with no layer, for an unknown cause. So the zero of these shifts is unsure by about that much, and those from the blank were mostly more negative than the measured ones.", "threshold_shift_of_all_cells_V": {"mean": -0.768, "standard_error": 0.079, "cells": 123, "mean_from_the_stack_with_no_layer": -0.512}, "r2SCAN": {"vacuum_step_hafnia_less_silica_eV": -1.539, "slab_gap_eV": 3.002, "highest_filled_state_shares": {"O": 0.38, "Si": 0.02, "Hf": 0.01, "Ag": 0.59, "Ge": 0.01}, "lowest_empty_state_shares": {"O": 0.52, "Si": 0.03, "Hf": 0.2, "Ag": 0.18, "Ge": 0.07}, "threshold_shift_V": -0.121, "largest_force_left_eV_per_angstrom": 0.453, "dopants": {"Ag": {"effective_coordination_number": 3.46, "oxygen_bond_angstrom": 2.316, "share_of_its_oxygens_on_Si": 0.23, "share_of_its_oxygens_on_Hf": 0.77}, "Ge": {"effective_coordination_number": 3.96, "oxygen_bond_angstrom": 1.751, "share_of_its_oxygens_on_Si": 0.44, "share_of_its_oxygens_on_Hf": 0.56}}, "Si_O_Si_bridges": 43, "oxygens_on_one_Si": 10, "O_O_bonds": 0}, "structure_from_the_learned_potentials": {"cell_angstrom": [10.5, 10.5, 29.0], "elements": "O O O O O O Si O O O O Si O Si O O O O O O Si Si O O O Si O O Si Si O O Si O O O Si Si O O O Si O Si O Si O O O O O Si Si Si O O Si Si O Si O Si O Si O O O Si O O O Si O Hf Hf O O Hf O Hf Hf O O Hf O O Hf O O O O O Hf Hf Hf O O O O O O Hf O Hf O O O Hf O Hf O Hf Hf Hf O O Hf O O O O O O Hf O O O O O O O O Hf O O O Hf Hf O O Hf Hf O O O Ag Ge Ge O O Ge O O O Ag O Ag O Ge Ag O O", "tags": "011100101001001010101011100101000010110010110100011001110010010011011101122211221122222221111111222122221222111221111121211112221121122121222111111111111111111111", "positions_angstrom": [[5.513, 0.102, 5.686], [9.521, 0.707, 9.928], [2.622, 7.143, 19.152], [4.64, 4.701, 10.768], [1.048, 9.253, 6.45], [4.401, 6.578, 8.574], [4.337, 3.453, 9.772], [0.268, 1.223, 5.645], [4.622, 2.1, 10.626], [9.171, 1.807, 7.631], [7.974, 6.078, 5.517], [5.781, 4.703, 11.938], [6.774, 4.021, 6.495], [9.333, 6.546, 8.259], [6.002, 0.826, 12.67], [2.059, 8.61, 8.763], [8.594, 9.502, 11.634], [5.366, 3.629, 8.577], [9.069, 6.499, 9.877], [2.837, 3.448, 9.137], [5.192, 7.633, 9.498], [8.251, 4.642, 6.296], [2.793, 5.843, 12.772], [8.325, 7.131, 12.338], [5.483, 3.325, 12.762], [6.03, 10.327, 8.7], [4.247, 4.987, 6.532], [6.836, 0.262, 10.113], [10.263, 1.562, 8.784], [2.41, 8.669, 10.358], [8.074, 7.434, 7.704], [4.642, 2.486, 6.278], [9.298, 1.867, 6.011], [9.106, 3.44, 5.574], [8.601, 1.549, 12.182], [2.879, 0.58, 6.185], [4.901, 1.868, 12.227], [1.495, 6.066, 11.852], [4.71, 0.629, 8.16], [7.489, 8.835, 5.59], [0.806, 0.799, 13.064], [4.408, 0.924, 6.57], [1.561, 7.542, 11.161], [2.05, 0.974, 12.015], [7.22, 0.104, 7.647], [10.401, 4.951, 14.132], [5.75, 8.758, 8.463], [9.016, 5.047, 7.685], [2.831, 7.26, 6.629], [1.683, 2.313, 11.198], [2.203, 10.127, 11.075], [1.318, 0.357, 6.566], [1.547, 7.996, 7.356], [1.517, 3.466, 10.084], [4.395, 8.187, 16.845], [1.406, 4.951, 10.682], [7.268, 7.373, 6.27], [4.265, 6.544, 6.952], [3.436, 1.329, 12.794], [5.257, 3.793, 6.964], [1.049, 0.831, 8.102], [7.831, 6.447, 10.965], [5.643, 7.14, 6.31], [7.098, 10.354, 6.035], [5.157, 0.066, 15.584], [4.036, 8.304, 10.477], [0.276, 7.023, 7.639], [8.293, 0.421, 10.965], [1.179, 5.2, 15.181], [0.204, 3.044, 9.275], [8.124, 0.929, 5.373], [8.582, 8.607, 13.006], [4.278, 8.089, 13.929], [0.295, 1.774, 23.196], [0.296, 7.028, 23.194], [5.548, 2.927, 23.618], [0.198, 5.808, 12.785], [5.485, 3.112, 17.533], [9.049, 8.178, 23.619], [9.046, 9.614, 22.091], [5.765, 8.749, 15.091], [9.233, 9.637, 19.994], [2.04, 8.176, 23.621], [7.295, 7.03, 23.2], [7.295, 0.524, 21.61], [3.795, 0.524, 21.608], [2.046, 4.363, 22.098], [5.546, 8.178, 23.627], [9.046, 5.736, 23.568], [6.67, 7.242, 15.928], [1.655, 1.935, 19.283], [7.854, 7.42, 18.96], [5.284, 6.28, 16.88], [0.371, 9.675, 15.506], [7.423, 9.315, 19.199], [5.547, 4.6, 20.049], [7.299, 3.25, 21.803], [3.796, 5.776, 21.613], [0.299, 5.767, 21.615], [9.898, 8.851, 13.911], [0.297, 3.241, 21.805], [3.795, 7.026, 23.199], [5.543, 0.486, 23.565], [2.044, 9.611, 22.089], [5.189, 6.886, 18.923], [0.295, 8.491, 21.796], [2.048, 5.734, 23.569], [5.547, 4.367, 22.093], [4.062, 4.635, 17.727], [3.429, 1.127, 19.635], [10.356, 3.053, 17.082], [5.545, 9.615, 22.095], [9.049, 4.365, 22.097], [8.94, 1.536, 17.09], [3.932, 2.267, 16.417], [8.976, 4.516, 19.865], [3.924, 8.549, 18.747], [5.436, 9.543, 19.849], [2.043, 2.923, 23.626], [9.508, 1.854, 19.101], [3.796, 3.249, 21.808], [0.166, 5.563, 17.934], [5.051, 2.07, 19.095], [3.658, 5.456, 19.515], [2.213, 10.416, 15.45], [9.044, 0.484, 23.563], [3.796, 8.498, 21.81], [0.295, 0.517, 21.611], [7.281, 9.047, 13.861], [0.01, 10.497, 17.376], [7.294, 5.777, 21.615], [5.569, 5.964, 12.899], [7.276, 5.594, 19.443], [9.046, 2.926, 23.623], [5.544, 5.736, 23.567], [9.316, 5.681, 15.136], [7.296, 1.78, 23.192], [0.168, 3.691, 18.945], [7.295, 8.498, 21.808], [2.044, 0.481, 23.561], [3.794, 1.776, 23.194], [0.301, 0.322, 19.378], [2.164, 9.853, 19.938], [1.957, 4.429, 19.93], [9.551, 0.954, 15.056], [0.312, 7.18, 19.622], [4.108, 6.353, 13.781], [9.825, 1.698, 13.455], [10.113, 3.406, 13.718], [3.52, 10.495, 17.934], [0.097, 6.174, 16.32], [7.76, 10.37, 17.647], [7.282, 4.93, 11.307], [0.478, 7.87, 16.329], [5.33, 9.323, 12.136], [7.174, 2.396, 16.651], [2.09, 3.497, 16.337], [4.202, 5.599, 15.318], [3.634, 0.542, 16.236], [6.757, 1.622, 14.6], [6.672, 4.88, 17.644], [6.467, 7.179, 10.371]]}, "structure_after_r2SCAN": {"cell_angstrom": [10.5, 10.5, 29.0], "elements": "O O O O O O Si O O O O Si O Si O O O O O O Si Si O O O Si O O Si Si O O Si O O O Si Si O O O Si O Si O Si O O O O O Si Si Si O O Si Si O Si O Si O Si O O O Si O O O Si O Hf Hf O O Hf O Hf Hf O O Hf O O Hf O O O O O Hf Hf Hf O O O O O O Hf O Hf O O O Hf O Hf O Hf Hf Hf O O Hf O O O O O O Hf O O O O O O O O Hf O O O Hf Hf O O Hf Hf O O O Ag Ge Ge O O Ge O O O Ag O Ag O Ge Ag O O", "tags": "011100101001001010101011100101000010110010110100011001110010010011011101122211221122222221111111222122221222111221111121211112221121122121222111111111111111111111", "positions_angstrom": [[5.513, 0.102, 5.686], [9.52, 0.643, 9.895], [2.078, 6.627, 18.873], [4.613, 4.641, 10.784], [1.048, 9.253, 6.45], [4.401, 6.578, 8.574], [4.329, 3.419, 9.763], [0.268, 1.223, 5.645], [4.592, 2.047, 10.595], [9.171, 1.807, 7.631], [7.974, 6.078, 5.517], [5.784, 4.608, 11.918], [6.774, 4.021, 6.495], [9.333, 6.546, 8.259], [5.924, 0.724, 12.633], [2.059, 8.61, 8.763], [8.479, 9.416, 11.602], [5.366, 3.629, 8.577], [9.051, 6.462, 9.866], [2.837, 3.448, 9.137], [5.171, 7.641, 9.501], [8.251, 4.642, 6.296], [2.817, 5.934, 12.668], [8.237, 7.001, 12.293], [5.473, 3.23, 12.738], [6.03, 10.327, 8.7], [4.247, 4.987, 6.532], [6.81, 0.261, 10.094], [10.263, 1.562, 8.784], [2.389, 8.662, 10.355], [8.074, 7.434, 7.704], [4.642, 2.486, 6.278], [9.298, 1.867, 6.011], [9.106, 3.44, 5.574], [8.509, 1.466, 12.106], [2.879, 0.58, 6.185], [4.85, 1.798, 12.194], [1.478, 6.071, 11.809], [4.71, 0.629, 8.16], [7.489, 8.835, 5.59], [0.721, 0.721, 12.953], [4.408, 0.924, 6.57], [1.482, 7.565, 11.138], [2.0, 0.966, 11.975], [7.22, 0.104, 7.647], [10.29, 4.778, 14.014], [5.75, 8.758, 8.463], [9.016, 5.047, 7.685], [2.831, 7.26, 6.629], [1.667, 2.337, 11.197], [2.196, 10.138, 11.022], [1.318, 0.357, 6.566], [1.547, 7.996, 7.356], [1.51, 3.478, 10.071], [4.255, 7.847, 16.87], [1.395, 4.981, 10.616], [7.268, 7.373, 6.27], [4.265, 6.544, 6.952], [3.375, 1.31, 12.78], [5.257, 3.793, 6.964], [1.049, 0.831, 8.102], [7.778, 6.348, 10.902], [5.643, 7.14, 6.31], [7.098, 10.354, 6.035], [4.795, -0.258, 15.453], [4.011, 8.289, 10.487], [0.276, 7.023, 7.639], [8.262, 0.347, 10.908], [0.95, 4.905, 15.218], [0.189, 3.04, 9.279], [8.124, 0.929, 5.373], [8.481, 8.468, 12.933], [4.436, 7.947, 14.097], [-0.332, 1.193, 23.002], [-0.331, 6.448, 23.0], [4.921, 2.346, 23.424], [0.216, 5.706, 12.757], [4.965, 2.688, 17.663], [8.422, 7.598, 23.425], [8.419, 9.033, 21.896], [5.962, 8.569, 15.403], [8.566, 9.158, 19.766], [1.414, 7.596, 23.426], [6.668, 6.45, 23.005], [6.668, -0.056, 21.416], [3.168, -0.056, 21.413], [1.419, 3.782, 21.903], [4.919, 7.597, 23.433], [8.419, 5.156, 23.374], [6.459, 6.777, 15.957], [1.014, 1.434, 19.118], [7.321, 6.886, 18.81], [4.932, 5.875, 16.74], [0.062, 9.31, 15.432], [6.828, 8.744, 18.901], [4.964, 3.942, 19.789], [6.672, 2.67, 21.609], [3.169, 5.195, 21.418], [-0.328, 5.187, 21.421], [9.876, 8.607, 13.73], [-0.33, 2.661, 21.611], [3.168, 6.446, 23.005], [4.916, -0.094, 23.37], [1.418, 9.031, 21.895], [4.665, 6.339, 18.899], [-0.332, 7.911, 21.602], [1.421, 5.154, 23.375], [4.92, 3.786, 21.899], [3.565, 4.215, 17.519], [2.786, 0.609, 19.476], [9.788, 2.63, 16.911], [4.918, 9.034, 21.901], [8.422, 3.784, 21.902], [8.485, 1.12, 16.876], [3.466, 1.829, 16.471], [8.38, 3.976, 19.708], [3.424, 8.047, 18.628], [4.912, 8.992, 19.704], [1.417, 2.343, 23.431], [8.89, 1.359, 18.895], [3.169, 2.669, 21.614], [-0.388, 5.114, 17.829], [4.463, 1.467, 19.089], [3.067, 4.955, 19.292], [1.852, 10.069, 15.329], [8.418, -0.097, 23.369], [3.17, 7.918, 21.616], [-0.332, -0.063, 21.417], [7.306, 8.874, 13.971], [-0.604, 10.047, 17.238], [6.668, 5.196, 21.421], [5.61, 5.861, 12.888], [6.697, 5.091, 19.308], [8.419, 2.345, 23.428], [4.917, 5.155, 23.373], [9.107, 5.465, 14.934], [6.669, 1.2, 22.998], [-0.417, 3.224, 18.802], [6.668, 7.918, 21.614], [1.417, -0.099, 23.367], [3.168, 1.196, 22.999], [-0.323, -0.174, 19.232], [1.523, 9.327, 19.753], [1.377, 3.899, 19.743], [9.316, 0.695, 14.891], [-0.243, 6.743, 19.455], [4.141, 6.287, 13.728], [9.721, 1.539, 13.37], [10.021, 3.244, 13.587], [2.982, 9.97, 17.799], [-0.235, 5.837, 16.263], [7.087, 9.526, 17.124], [7.259, 4.819, 11.22], [0.162, 7.526, 16.325], [5.115, 9.226, 12.372], [6.632, 1.859, 16.778], [1.565, 2.942, 16.217], [3.975, 5.311, 15.134], [3.291, 0.111, 16.143], [6.372, 1.428, 14.655], [6.203, 4.404, 17.502], [6.434, 7.11, 10.335]]}, "run_times": ["melt and quench of 2 cells with the learned potential PET-MAD, 64 runs (162 atoms): 2,078 to 6,622 s each on 4 vCPUs (AMD EPYC, Intel Xeon).", "r²SCAN relaxation, 127 runs (162 atoms): 109 to 910 s each on 16 vCPUs (AMD EPYC, Intel Xeon).", "HSE06 single point, 3 runs (162 atoms): 580 to 706 s each on 16 vCPUs (AMD EPYC)."]}